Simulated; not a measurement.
{"film": "amorphous In–Ga–Zn oxide (In:Ga:Zn = 2:3:1)", "defect": "one H in an oxygen vacancy", "method": "Plane-wave PAW DFT in VASP 6.6.1, with the potentials In_d, Ga_d_GW, Zn, O and H, at 450 eV, in a periodic amorphous cell of about 72 metal atoms, made self-consistent at the one k-point (¼, ¼, ¼). Each run begins with a rough one in PBEsol, which in a charged cell gives a BRMIX warning, as it starts from neutral atoms. Every run is a single point at a structure that r²SCAN relaxed in our DFT code, in a cell that a learned potential had quenched. A defect's structure is a minimum from a search about one site. It needn't be the lowest there, nor its charge the stable one. The cell has one defect for about 100 O, and a uniform background cancels any charge. Its O are matched to the perfect film's by the least movement, which also names any vacant site, and a distance from the defect is from the nearest of that site and its H. r²SCAN and LAK are meta-GGAs, and HSE06 is a screened hybrid. A shift is a core electron's binding energy, as XPS sees it, less its element's mean in the perfect cell. An initial-state shift has no hole, and is that of the depth of r²SCAN's 1s level, for the metals too. A shift with the hole comes from the cost in total energy of taking an electron from one atom's O 1s, In 3d, Ga 2p or Zn 2p shell and out of the cell, while the valence electrons relax, without spin, and the atoms and the other core electrons are held. That cost less the 1s level's depth is set against its mean over eight O, or two atoms of that metal, drawn at random from the perfect cell, and the difference is added to the initial-state shift. A defect's cell is aligned with the perfect one on the levels of the half of the atoms that lie furthest from the defect. The atoms described are any hydroxyl's O, the nearest metal to any H on metal and, where electrons are trapped, the nearby metal or pair of metals whose spheres gain most s electrons in r²SCAN. Beside an H, those must also match the metals that hold the electrons in our DFT code. If that leaves no O or no metal, the most changed one is added, which is that within 4 Å whose 1s level the defect moves most, up or down. In, Ga and Zn count as bonded to O within 2.65, 2.35 and 2.5 Å, and to H within 2.45, 2.2 and 2.25, and H to O within 1.3.", "film's_making": "The film is modelled by 8 cubic, periodic and stoichiometric cells of 174 atoms, with no surface and no hydrogen of their own. A learned potential cooled each from a melt, at 10 K/ps from 1,900 to 700 K, at no pressure. r²SCAN relaxed the cells to zero pressure, though a cube keeps a shear stress of about 1 GPa, and aged them: it put a vacancy (neutral, and +2) or a proton at each O, or a hydride beside each metal atom, relaxed, undid that and relaxed again, and kept any form that was over 0.04 eV lower with no O–O or metal–metal bond. A wider search can still find lower ones. A sputtered or ALD film isn't made so, and its structure may differ.", "known_errors": "An initial-state shift can have the wrong sign beside a defect: in our first 450 or so defects, r²SCAN's hole added 0.4 to 1.0 eV at a hydroxyl, and took 0.3 to 1.0 eV from a metal with trapped electrons, 0.2 ± 0.1 from a hydride's metal and 0.1 ± 0.2 from an O beside a vacancy. Beside a charged defect that was alone, with no free carriers, the shifts would be roughly 0.2 eV higher for each positive charge and lower for each negative one, which can be 100% of them, and that isn't added. The few drawn atoms leave the zero of the shifts with a hole unsure by about 0.04 eV, or 8% of a shift of 0.5 eV. In five defects' cells, a cutoff of 600 eV or four k-points moved r²SCAN's shifts by at most 0.01 eV, or 2% of their mean size. Between gases, such shifts were within about 5% of those of PySCF with all electrons, though each metal had only two or three gases. No larger cell was tried, and no second code has repeated a film.", "lab_check": "Against hydroxyls' measured O 1s shifts in eight crystalline hydroxides and oxyhydroxides, r²SCAN's were 14% (0.16 eV) off on average, mostly too small, which passes our bar of 25%. LAK's and HSE06's were 12% off. In amorphous InGaZnO₄, ZnGa₂O₄ and ZnAl₂O₄, seven separations of O 1s from a metal's line, less the same in that metal's own oxide, were 92% (0.23 eV) off in r²SCAN, which misses that bar, though the sources themselves scatter by 0.1 to 0.3 eV. The shifts of metal–metal bonds in GaSe and InSe had the right sign and were 33% too small, but are too few for a test. No shift at a vacancy or a hydride was checked.", "series": "XPS shifts: single H atoms in oxygen vacancies in amorphous In–Ga–Zn oxide (In:Ga:Zn = 2:3:1)", "cell": {"name": "cell 7, site 93", "atoms_with_no_defect": "In24 Ga36 Zn12 O102", "side_Å": 12.98, "film's_density_g/cm³": 5.81}, "charge": "−1", "hydrogen_is": "H on metal", "metals_about_the_vacant_site_in_the_perfect_film": "In3", "atoms_within_4_Å_of_the_defect_or_described_below,_by_their_numbers_in_this_cell,_xyz_in_Å": "the vacant site: -0.27 0.35 0.17; H 173: 0.00 0.00 0.00; In 10: 1.09 1.55 0.05; In 0: 0.39 -1.46 -1.13; In 3: -2.63 0.77 -0.47; O 146: -2.51 -0.52 1.12; O 166: 0.07 -1.69 2.16; O 142: 2.51 0.62 -1.12; O 165: 1.61 1.35 2.07; O 128: -0.83 -0.67 -2.69; Zn 69: 0.56 0.02 2.95; O 150: -1.02 -2.75 -0.19; O 81: 0.42 1.86 -2.27; O 102: 2.20 -2.00 -0.08; Ga 58: -1.58 -2.07 1.46; O 141: 0.06 3.35 0.17; Ga 41: -1.31 1.15 -2.65; O 118: -2.92 2.75 0.27; Ga 56: -1.62 3.69 -0.57; O 144: 1.56 -2.20 -2.71; O 169: -2.06 2.27 3.07; Ga 32: 2.37 1.46 -2.84", "about_this_form": ["A wider search in r²SCAN has since found a lower form at this site and charge.", "Its H is bonded as at charge +1, and metals nearby trap the two further electrons. Except in Ga-rich films with no In, such forms nearly always lie over their site's form at +1 in HSE06, even with the Fermi level at the conduction edge."], "atoms": [{"line": "O 1s of atom 146", "is": "the most changed O within 4 Å", "neighbours_(and_how_many_O_each_metal_has)": "Ga at 1.84 Å (4 O), Zn at 1.90 Å (4 O), In at 2.05 Å (3 O)", "from_the_defect_Å": 2.58, "in_the_perfect_film": "Ga at 1.81 Å (4 O), Zn at 1.85 Å (4 O), In at 2.06 Å (5 O)", "moved_from_there_Å": 0.5, "initial-state_shift_in_r²SCAN_eV": -0.25, "of_which_the_change_from_the_perfect_film_eV": 0.41, "shift_with_the_hole_eV": {"r²SCAN": -0.2, "LAK": -0.23, "HSE06": -0.24}}, {"line": "In 3d of atom 0", "is": "the nearest metal to an H on metal", "neighbours": "O at 2.10, 2.13, 2.13 and 2.16 Å; H at 1.89 Å; nearest metal In at 3.25 Å", "from_the_defect_Å": 1.89, "in_the_perfect_film": "O at 2.08, 2.11, 2.13, 2.15 and 2.18 Å; nearest metal In at 3.18 Å", "moved_from_there_Å": 0.26, "initial-state_shift_in_r²SCAN_eV": 0.45, "of_which_the_change_from_the_perfect_film_eV": 0.74, "shift_with_the_hole_eV": {"r²SCAN": 0.28, "LAK": 0.25, "HSE06": 0.29}}, {"line": "In 3d of atom 3", "is": "a metal with a share of the trapped electrons", "neighbours": "O at 2.05, 2.13 and 2.18 Å; nearest metal Ga at 2.58 Å", "from_the_defect_Å": 2.48, "in_the_perfect_film": "O at 2.06, 2.11, 2.11, 2.14 and 2.18 Å; nearest metal In at 3.18 Å", "moved_from_there_Å": 0.51, "s_electrons_gained_in_r²SCAN": 0.21, "initial-state_shift_in_r²SCAN_eV": -0.04, "of_which_the_change_from_the_perfect_film_eV": 0.32, "shift_with_the_hole_eV": {"r²SCAN": -0.48, "LAK": -0.53, "HSE06": -0.51}}, {"line": "Ga 2p of atom 41", "is": "a metal with a share of the trapped electrons", "neighbours": "O at 1.88, 1.88 and 1.91 Å; nearest metal In at 2.58 Å", "from_the_defect_Å": 3.11, "in_the_perfect_film": "O at 1.84, 1.87, 1.88 and 1.88 Å; nearest metal Ga at 2.95 Å", "moved_from_there_Å": 1.71, "s_electrons_gained_in_r²SCAN": 0.07, "initial-state_shift_in_r²SCAN_eV": 0.11, "of_which_the_change_from_the_perfect_film_eV": 0.25, "shift_with_the_hole_eV": {"r²SCAN": -0.41, "LAK": -0.47, "HSE06": -0.41}}], "other_atoms_within_4_Å": {"columns": "the atom (and its neighbours), its distance from the defect in Å, its initial-state shift in r²SCAN, and the change in that from the perfect film, in eV", "rows": ["In 10 (4 O and 1 H, was 4 O) 1.82 0.42 0.69", "O 166 (Ga2Zn) 2.74 -0.78 -0.26", "O 142 (InGaZn) 2.82 -0.14 0.00", "O 165 (In2Zn) 2.86 -0.07 0.35", "O 128 (InGa2, was In2Ga) 2.90 -0.02 0.34", "Zn 69 (4 O) 2.93 0.38 0.17", "O 150 (InGa2) 2.94 0.23 0.37", "O 81 (In2Ga2, was InGa2) 2.95 -0.18 0.26", "O 102 (In3Zn) 2.97 0.18 0.12", "Ga 58 (4 O) 2.99 -0.58 0.09", "O 141 (InGa2, was In2Ga2) 3.01 0.41 -0.18", "O 118 (In2Ga) 3.57 -0.28 -0.28", "Ga 56 (4 O) 3.68 -0.09 -0.04", "O 144 (In2Ga) 3.83 -0.01 -0.08", "O 169 (InGa2) 3.92 0.17 -0.08", "Ga 32 (5 O) 3.97 -0.52 0.08"]}, "initial-state_shifts_in_r²SCAN_of_the_cell's_101_O": {"mean_change_from_the_perfect_film_of_the_12_within_4_Å_eV": 0.08, "greatest_eV": {"here": 0.81, "at_the_same_sites_in_the_perfect_film": 0.7}, "number_over_+0.8_eV": {"here": 1, "at_the_same_sites_in_the_perfect_film": 0}}, "rough_addition_to_the_shifts_beside_the_defect_if_it_were_alone,_with_no_background_or_free_carriers,_as_a_point_charge_in_the_film's_calculated_static_permittivity_eV": -0.2, "mean_seconds_for_one_hole_on_16_vCPUs,_with_the_last_two_starting_from_r²SCAN's_orbitals": {"the start in PBEsol": 247, "r²SCAN": 395, "LAK": 492, "HSE06": 2903}, "run_times": ["r²SCAN ground state, with core levels and field gradients, in VASP, 2 runs (174 atoms): 638 to 748 s each on 16 vCPUs (AMD EPYC, Intel Xeon).", "single points with a core hole in r²SCAN, then LAK, then HSE06, in VASP, 4 runs (174 atoms): 3,218 to 5,293 s each on 16 vCPUs (AMD EPYC, Intel Xeon).", "LAK ground state, with core levels and field gradients, in VASP (174 atoms): 953 s on 16 vCPUs (AMD EPYC).", "HSE06 ground state, with core levels and field gradients, in VASP (174 atoms): 3,488 s on 16 vCPUs (AMD EPYC)."]}